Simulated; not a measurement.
{"formula": "Tb2Ti2O5S2", "space_group": "I4/mmm", "property": "point defect", "of": {"defect": "Tb on Ti's site"}, "method": {"name": "r²SCAN supercell at one k-point, searched from several starting structures in PBEsol, corrected for its size, and set against HSE06's band edges, with the 4f electrons of Tb held in the core, as many as Tb³⁺ has", "program": "VASP 6.6.1, with our DFT code for the band edges and the permittivity, and pydefect 0.10.1 for the correction", "known_error": "This sort of defect wasn't checked systematically, but donors' levels deeper than 0.1 eV were 0.4 eV from measured ones on average, and anion vacancies' 0.6 eV; any level at which the 4f shell of Tb gains or loses an electron is missing, and so is any charge that needs one; formation energies were 0.5 eV off for Schottky and Frenkel pairs, nearly all in halides, and a like calculation of neutral oxygen vacancies was 0.8 eV off."}, "notes": ["Charges from +1 to −1 were calculated, in a supercell of 99 atoms whose images lie 11.3 Å apart. There, at one mean-value k-point, away from Γ, VASP relaxed ten defect structures with PBEsol, and then, with r²SCAN, the best at each charge that the defect held. A relaxation stops, often at its first step in the second functional, once it is predicted to gain under 4 meV more in the first or 8 meV in the second, and that gain is counted. One that runs out of steps may have up to 50 meV left. The size correction (after Kumagai and Oba) uses a static permittivity of 24 to 42 by axis.", "Aligned by the mean electrostatic potential, HSE06's valence-band top lies 0.34 eV below r²SCAN's, and its conduction-band bottom 0.47 eV above r²SCAN's, whose gap is 1.08 eV with the supercell's settings. The 4f electrons of Tb are held in the core, so any band edge, level or trapping that they would bring is left out. Unless it is said below, a deep level stays put while those edges move, so its depth changes by that edge's shift.", "The competing phases have Tb only as trivalent, so a real phase with another valence could raise the defect's least cost.", "A real Tb ion may take a hole itself, and turn tetravalent, so a state or level that has holes on other atoms may not be real.", "O₂ is taken as no richer than at 1000 K and 1 bar, and all else is at 0 K.", "Only the nearest neighbours are listed, so longer bonds may be left out.", "The remaining notes are on the crystal's structure and ground state.", "Tb is calculated as trivalent, with its 4f electrons held in the core, so their moment and levels are left out. Its PAW file is pslibrary's, regenerated with an added f projector that was set by agreement with VASP.", "Tb's filled 4f level can really lie above the anions' bands, and narrow the gap greatly."], "caution": "Some of these results are doubtful; see the notes after them.", "structure": {"cell": {"a": 3.778, "c": 22.951}, "sites": [["Tb", "4e", 0, 0, 0.3339], ["Ti", "4e", 0, 0, 0.0783], ["O", "2a", 0, 0, 0], ["O", "8g", 0, 0.5, 0.099], ["S", "4e", 0, 0, 0.2046]], "relaxed_in": "r²SCAN", "starting_structure": "a measured one from the Crystallography Open Database"}, "values": {"host_band_gap_eV": 1.89, "stable_charges": [0, -1], "transition_levels": [{"charges": "0/-1", "above_valence_band_eV": 0.01, "below_conduction_band_eV": 1.89, "kind": "shallow acceptor"}], "formation_energy_with_fermi_level_at_valence_band_top_eV": {"0": 2.24, "-1": 2.25}, "formation_energy_with_fermi_level_in_mid_gap_eV": 1.3, "growth_for_these_energies": {"favours_the_defect": "most", "chemical_potentials_from_elements_at_0_K_eV": {"Tb": -6.34, "Ti": -5.08}, "in_equilibrium_with": ["elemental S", "solid Tb₂O₂S from the Materials Project", "solid Tb₂Ti₂O₇ from the Materials Project"]}, "opposite_growth": {"chemical_potentials_from_elements_at_0_K_eV": {"Tb": -4.27, "Ti": -1.98}, "in_equilibrium_with": ["solid TiO₂ from the Materials Project", "solid Ti₃S₄ (structure by analogy)"], "adds_to_formation_energy_eV": 1.04}}, "ground_state": {"method": "r²SCAN", "program": "our DFT code", "energy_above_hull_meV_per_atom": 0, "magnetic_order_without_4f_moments": "none"}, "notes_on_the_results": {"notes": ["The level (0/−1) is shallow: no deeper state of its hole was found by a search that began in PBEsol, and a hydrogen-like model with a calculated band mass of 0.8 free-electron masses binds it by under 0.01 eV.", "At a charge of −1, it has 5 O at 2.03 to 2.17 Å, where Ti had 5 O at 1.80 to 1.95 Å.", "With the Fermi level at the valence-band top, the formation energy is 6.00 eV at a charge of +1. By these runs that charge is never stable, and in a larger cell the defect may not keep it.", "The remaining notes are on the crystal's structure and ground state.", "At its size, the gap in r²SCAN is typically 20 to 40% too narrow, by our tests, and can be under half the real one."]}, "run_times": {"this_property": ["Our DFT code, r²SCAN single point (11 atoms, 72 k-points): 11 s on 4 vCPUs (AMD EPYC).", "Our DFT code, HSE06 single point with band energies (11 atoms, 147 k-points, bands at 1 k-point): 84 s on 16 vCPUs (AMD EPYC).", "Our DFT code, r²SCAN single point with band energies (11 atoms, 144 k-points, bands at 4 k-points): 11 s on 4 vCPUs (AMD EPYC).", "Our DFT code, r²SCAN DFPT Γ-point phonons, permittivity and Born charges with their ground state (11 atoms, 128 k-points, 512-point k-mesh for the field's response in a reduced basis, 1,536-point k-mesh for the sum of the electric susceptibility): 8.1 min on 16 vCPUs (AMD EPYC).", "pydefect, finite-size charge corrections, 12 runs: 2 to 3 s each on 4 vCPUs (AMD EPYC), summing to 32 s.", "Its runs, timed or not, include those on the perfect crystal, and any on an element, but not those behind its hull of competing phases."]}}